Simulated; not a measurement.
{"material": "amorphous SiO₂/largely crystalline HfO₂ with an oxide layer of 50% W and 50% Zr, at 10.9×10¹⁴ cations/cm²", "family": "thinner and thicker dipole layers between amorphous silica and largely crystalline hafnia", "design": {"dopant": "Zr", "codopant": "W", "share": 50, "cations": 12}, "added_cations_1e14_per_cm2": {"W": 5.44, "Zr": 5.44}, "method": "Learned potentials made this structure. NEP89 quenched the two films, and PET-MAD relaxed them, and then, with every mass set to 25 u, melted the middle of the stack at 5000 K, held it at 3200 K for 4.5 ps, cooled it to 1400 K in 9 ps and then to 100 K, and relaxed it. r²SCAN at 500 eV (PAW, Γ point, dipole correction) then relaxed it for up to 12 steps, towards 0.12 eV/Å. Atoms tagged 0 stayed where the potentials put them, and those tagged 2 moved as one body. The undoped stacks' and crystalline oxides' values were calculated beforehand in the DFT code, with the same PAW files. A threshold shift is the vacuum step of a blank, which is the same stack with a layer of HfO₂, less this stack's. The blank's layer has as many cations as this one. What HSE06 adds to the blank is taken from a blank with eight. No cell was tested for whether bonds still join the silica to the hafnia.", "check_against_measurements": "At this dose the method failed its check. With La, Al and Y, mean shifts from the blank were 0.37 V off, where predicting no shift gives 0.29, though the three came out in the measured order. From the stack with no layer, which wasn't the check's zero, they were 0.20 V off. The measured values were interpolated or scaled from other doses, and the other elements and quantities are unchecked at this one. No measured shift was compared for W. No measured shift was compared for Zr.", "limits": "There is no silicon channel, gate metal or fixed charge, and the layer was put at the interface by hand. The potentials have no explicit long-range electrostatics. PET-MAD's energies favour large dipoles more than r²SCAN's do, so it probably exaggerates differences between layers. The slab's free faces can set its gap. The melt's height is fixed by an assumed volume for each oxide, which the added thickness mostly repeats.", "note": "This is one small glass. Its step scatters from glass to glass by 0.6 to 1.2 V, depending on the layer, so only the mean of many is a prediction. A state's shares are as the DFT code divides it among the atoms, and another division would give other shares.", "zero_of_the_shifts": "The blank only adds HfO₂ to HfO₂, which should shift nothing, yet its vacuum step lies 0.41 ± 0.05 V from that of the stack with no layer, for an unknown cause. So the zero of these shifts is unsure by about that much, and those from the blank were mostly more negative than the measured ones. This layer's mean shift is negative from the blank and positive from the stack with no layer, so the calculation doesn't show which way it moves a threshold.", "threshold_shift_of_all_cells_V": {"mean": -0.16, "standard_error": 0.068, "cells": 128, "mean_from_the_stack_with_no_layer": 0.25}, "r2SCAN": {"vacuum_step_hafnia_less_silica_eV": -1.576, "slab_gap_eV": 2.473, "highest_filled_state_shares": {"O": 0.95, "Si": 0.0, "Hf": 0.04, "Zr": 0.0, "W": 0.0}, "lowest_empty_state_shares": {"O": 0.38, "Si": 0.01, "Hf": 0.01, "Zr": 0.01, "W": 0.58}, "threshold_shift_V": -0.315, "largest_force_left_eV_per_angstrom": 0.114, "dopants": {"W": {"effective_coordination_number": 4.55, "oxygen_bond_angstrom": 1.842, "share_of_its_oxygens_on_Si": 0.21, "share_of_its_oxygens_on_Hf": 0.45}, "Zr": {"effective_coordination_number": 5.07, "oxygen_bond_angstrom": 2.067, "share_of_its_oxygens_on_Si": 0.3, "share_of_its_oxygens_on_Hf": 0.5}}, "Si_O_Si_bridges": 41, "oxygens_on_one_Si": 14, "O_O_bonds": 0}, "structure_from_the_learned_potentials": {"cell_angstrom": [10.5, 10.5, 32.0], "elements": "O Si O O O O O O Si Si O O O Si O O O Si O O Si O O O Si Si O Si Si Si Si O O O O O O Si Si O Si O Si O O O O O Si Si O O O Si O O O Si O O Si O Si O O Si Si O O O O O Hf O O O Hf O O O O O O O O O Hf O Hf O O O O O O O Hf O O O O O Hf O Hf O O O Hf O Hf Hf Hf O O O Hf O Hf Hf O O O Hf Hf O Hf O Hf O O Hf O O O Hf O Hf Hf Hf O Hf O O O Zr W Zr O O Zr O O O O Zr O Zr O O O O W W O O O O O O Zr O O O O W O O O O O W O O O W", "tags": "110000110001111101010001101100011000100010010101110001001001010101101000212111222211222212122122111221111212222212121111211221222122111112122111111111111111111111111111111111111111111111", "positions_angstrom": [[9.829, 3.851, 12.214], [0.838, 1.056, 9.494], [7.84, 9.416, 5.871], [8.157, 5.403, 7.66], [1.144, 0.239, 6.118], [3.814, 4.537, 5.858], [6.239, 8.799, 10.543], [6.464, 0.867, 9.95], [5.002, 1.686, 6.393], [2.759, 5.348, 6.821], [5.724, 2.92, 5.647], [5.753, 2.557, 12.971], [4.095, 10.0, 9.768], [5.909, 1.112, 13.579], [7.27, 4.498, 11.888], [2.729, 7.777, 10.712], [7.448, 3.324, 9.169], [8.806, 4.947, 11.595], [1.737, 1.59, 8.24], [4.545, 8.371, 15.535], [8.158, 5.497, 6.033], [0.932, 2.723, 5.92], [3.029, 6.828, 6.239], [9.184, 5.025, 10.017], [9.357, 8.02, 11.956], [9.995, 9.21, 8.923], [9.73, 8.565, 10.438], [0.788, 3.295, 11.743], [6.322, 9.556, 6.437], [4.019, 7.942, 6.855], [8.679, 4.283, 8.711], [4.924, 5.806, 10.281], [9.286, 6.404, 12.098], [1.177, 5.092, 6.72], [6.14, 9.698, 8.055], [0.122, 8.522, 5.875], [9.838, 1.433, 14.908], [4.744, 5.787, 8.717], [5.435, 4.437, 6.102], [9.903, 0.354, 8.973], [5.757, 3.823, 11.923], [5.652, 0.36, 5.777], [0.051, 3.935, 6.498], [4.621, 4.774, 12.52], [9.838, 3.474, 7.892], [5.333, 3.138, 10.48], [8.956, 8.503, 7.911], [1.618, 10.39, 10.339], [2.858, 9.374, 10.63], [6.166, 2.34, 9.335], [4.578, 7.365, 8.292], [5.369, 8.294, 6.023], [9.338, 4.465, 5.544], [6.421, 8.966, 12.134], [8.583, 6.984, 5.633], [2.973, 9.179, 6.764], [0.58, 2.297, 10.486], [1.333, 9.26, 6.722], [5.412, 1.902, 7.938], [1.847, 4.476, 11.456], [9.041, 8.372, 6.289], [6.335, 0.043, 12.474], [1.845, 1.586, 6.62], [7.879, 8.451, 12.484], [5.596, 4.886, 7.664], [2.188, 5.768, 14.771], [5.712, 9.975, 9.562], [3.397, 1.702, 6.21], [10.338, 8.564, 13.138], [3.217, 5.222, 8.404], [0.969, 8.95, 8.278], [6.674, 5.241, 5.403], [6.572, 7.848, 26.17], [3.99, 0.461, 17.731], [0.028, 6.109, 26.544], [9.479, 9.546, 22.809], [8.589, 9.479, 20.749], [9.78, 2.515, 22.923], [2.47, 9.606, 26.591], [5.275, 9.597, 26.54], [2.788, 4.35, 24.767], [0.069, 4.361, 24.58], [3.958, 6.009, 22.961], [4.196, 9.412, 22.976], [2.47, 6.1, 26.585], [8.044, 0.851, 24.78], [6.57, 0.848, 26.167], [7.716, 9.602, 26.597], [9.563, 4.36, 22.202], [0.075, 0.852, 24.584], [4.821, 5.407, 20.69], [0.02, 2.613, 26.534], [2.794, 0.85, 24.776], [5.784, 5.942, 15.073], [5.325, 7.842, 24.582], [8.047, 7.855, 24.786], [8.255, 8.38, 17.522], [5.428, 2.688, 19.354], [6.919, 9.387, 22.156], [5.318, 4.347, 24.574], [2.464, 2.604, 26.586], [9.145, 2.014, 17.68], [3.78, 2.354, 20.717], [7.563, 4.211, 22.012], [2.756, 5.769, 21.274], [0.077, 7.866, 24.591], [10.064, 8.011, 20.754], [8.041, 4.356, 24.774], [3.908, 6.099, 25.057], [7.711, 2.602, 26.586], [9.159, 6.105, 25.07], [1.32, 4.354, 26.164], [0.632, 8.07, 18.963], [5.324, 0.844, 24.579], [0.938, 5.319, 21.883], [5.273, 6.093, 26.536], [2.989, 9.652, 21.271], [9.665, 3.26, 20.218], [0.38, 7.699, 22.538], [9.738, 5.489, 16.568], [5.269, 2.6, 26.533], [7.001, 10.069, 17.452], [2.261, 1.2, 21.556], [1.326, 7.855, 26.174], [1.321, 0.854, 26.168], [1.929, 6.463, 19.339], [3.91, 9.601, 25.062], [7.716, 6.098, 26.595], [9.154, 2.606, 25.06], [2.225, 7.66, 21.557], [0.026, 9.613, 26.555], [3.905, 2.601, 25.056], [4.43, 3.076, 22.385], [7.338, 8.218, 19.633], [4.981, 4.507, 17.255], [5.752, 0.73, 18.672], [0.922, 4.766, 17.433], [6.566, 4.349, 26.162], [0.447, 0.746, 22.574], [9.163, 9.605, 25.074], [2.795, 7.853, 24.779], [5.711, 4.701, 22.434], [0.894, 1.446, 18.807], [1.686, 1.727, 16.081], [2.798, 3.924, 19.837], [2.038, 0.217, 17.641], [3.76, 9.267, 13.889], [0.053, 8.423, 15.104], [8.958, 7.22, 15.792], [4.797, 8.145, 20.902], [8.19, 0.894, 16.216], [1.166, 2.33, 13.055], [2.783, 6.601, 13.511], [9.366, 6.248, 22.99], [3.15, 9.722, 12.251], [3.275, 5.896, 11.575], [7.892, 0.835, 19.8], [5.838, 6.789, 19.504], [2.168, 9.192, 14.667], [1.987, 4.178, 14.667], [9.508, 9.449, 18.78], [6.502, 6.676, 22.436], [6.473, 3.863, 17.945], [4.987, 6.797, 16.298], [9.689, 6.864, 18.147], [6.91, 5.01, 19.284], [10.017, 3.917, 15.289], [5.193, 8.291, 13.008], [2.058, 9.539, 19.448], [4.488, 0.395, 14.24], [2.673, 5.102, 18.125], [1.127, 8.959, 17.073], [10.098, 0.472, 20.799], [1.5, 9.562, 22.717], [3.171, 6.014, 16.107], [5.647, 8.25, 22.55], [6.918, 1.125, 14.792], [6.502, 7.189, 17.38], [9.157, 9.635, 16.056], [7.864, 4.486, 16.956], [4.531, 0.434, 20.385], [0.702, 2.624, 14.837], [6.637, 2.095, 17.328], [0.773, 6.467, 15.27], [4.261, 6.719, 18.229], [9.642, 1.7, 19.387]]}, "structure_after_r2SCAN": {"cell_angstrom": [10.5, 10.5, 32.0], "elements": "O Si O O O O O O Si Si O O O Si O O O Si O O Si O O O Si Si O Si Si Si Si O O O O O O Si Si O Si O Si O O O O O Si Si O O O Si O O O Si O O Si O Si O O Si Si O O O O O Hf O O O Hf O O O O O O O O O Hf O Hf O O O O O O O Hf O O O O O Hf O Hf O O O Hf O Hf Hf Hf O O O Hf O Hf Hf O O O Hf Hf O Hf O Hf O O Hf O O O Hf O Hf Hf Hf O Hf O O O Zr W Zr O O Zr O O O O Zr O Zr O O O O W W O O O O O O Zr O O O O W O O O O O W O O O W", "tags": "110000110001111101010001101100011000100010010101110001001001010101101000212111222211222212122122111221111212222212121111211221222122111112122111111111111111111111111111111111111111111111", "positions_angstrom": [[9.926, 3.915, 12.209], [0.845, 1.076, 9.504], [7.84, 9.416, 5.871], [8.157, 5.403, 7.66], [1.144, 0.239, 6.118], [3.814, 4.537, 5.858], [6.36, 8.875, 10.553], [6.507, 0.899, 9.932], [5.002, 1.686, 6.393], [2.759, 5.348, 6.821], [5.724, 2.92, 5.647], [5.936, 2.669, 13.001], [4.152, 10.042, 9.738], [6.188, 1.229, 13.579], [7.336, 4.576, 11.849], [2.802, 7.872, 10.753], [7.448, 3.324, 9.169], [8.88, 4.992, 11.582], [1.737, 1.59, 8.24], [4.886, 8.647, 15.536], [8.158, 5.497, 6.033], [0.932, 2.723, 5.92], [3.029, 6.828, 6.239], [9.23, 5.027, 10.0], [9.508, 8.054, 11.953], [9.995, 9.21, 8.923], [9.813, 8.563, 10.426], [0.895, 3.422, 11.681], [6.322, 9.556, 6.437], [4.019, 7.942, 6.855], [8.679, 4.283, 8.711], [4.975, 5.83, 10.272], [9.348, 6.45, 12.089], [1.177, 5.092, 6.72], [6.14, 9.698, 8.055], [0.122, 8.522, 5.875], [10.227, 1.802, 14.824], [4.744, 5.787, 8.717], [5.435, 4.437, 6.102], [9.903, 0.354, 8.973], [5.833, 3.888, 11.915], [5.652, 0.36, 5.777], [0.051, 3.935, 6.498], [4.689, 4.824, 12.527], [9.838, 3.474, 7.892], [5.358, 3.155, 10.505], [8.956, 8.503, 7.911], [1.666, 10.438, 10.358], [2.937, 9.465, 10.65], [6.162, 2.359, 9.332], [4.578, 7.365, 8.292], [5.369, 8.294, 6.023], [9.338, 4.465, 5.544], [6.64, 9.103, 12.117], [8.583, 6.984, 5.633], [2.973, 9.179, 6.764], [0.643, 2.347, 10.489], [1.333, 9.26, 6.722], [5.412, 1.902, 7.938], [1.879, 4.664, 11.356], [9.041, 8.372, 6.289], [6.568, 0.18, 12.436], [1.845, 1.586, 6.62], [8.087, 8.597, 12.506], [5.596, 4.886, 7.664], [2.653, 6.053, 14.794], [5.764, 10.008, 9.558], [3.397, 1.702, 6.21], [10.575, 8.58, 13.069], [3.217, 5.222, 8.404], [0.969, 8.95, 8.278], [6.674, 5.241, 5.403], [7.41, 8.488, 26.159], [4.561, 0.899, 17.72], [0.866, 6.75, 26.532], [10.203, 10.184, 22.831], [9.166, 10.006, 20.666], [10.508, 3.124, 22.908], [3.308, 10.246, 26.579], [6.113, 10.237, 26.528], [3.627, 4.99, 24.755], [0.908, 5.002, 24.569], [4.778, 6.734, 22.945], [4.912, 9.966, 22.939], [3.309, 6.74, 26.573], [8.883, 1.492, 24.768], [7.409, 1.489, 26.155], [8.555, 10.242, 26.585], [10.361, 4.93, 22.118], [0.914, 1.493, 24.572], [5.496, 5.888, 20.721], [0.859, 3.253, 26.523], [3.633, 1.491, 24.764], [6.305, 6.355, 14.981], [6.164, 8.483, 24.57], [8.886, 8.496, 24.774], [8.821, 8.791, 17.511], [6.135, 3.14, 19.321], [7.556, 9.85, 22.086], [6.156, 4.988, 24.563], [3.303, 3.245, 26.574], [9.628, 2.387, 17.603], [4.508, 2.873, 20.747], [8.319, 4.79, 21.97], [3.452, 6.3, 21.29], [0.916, 8.507, 24.579], [10.65, 8.572, 20.738], [8.88, 4.997, 24.762], [4.747, 6.74, 25.046], [8.55, 3.242, 26.574], [9.998, 6.746, 25.058], [2.159, 4.994, 26.152], [1.216, 8.507, 18.959], [6.162, 1.484, 24.568], [1.836, 5.359, 21.768], [6.112, 6.733, 26.524], [3.663, 10.186, 21.242], [10.259, 3.724, 20.096], [1.001, 8.504, 22.545], [10.296, 5.842, 16.63], [6.108, 3.241, 26.521], [7.552, 10.467, 17.425], [2.932, 1.791, 21.479], [2.165, 8.496, 26.162], [2.16, 1.494, 26.157], [2.52, 6.916, 19.399], [4.749, 10.241, 25.051], [8.555, 6.739, 26.583], [9.993, 3.246, 25.049], [2.795, 8.159, 21.632], [0.865, 10.254, 26.543], [4.743, 3.242, 25.044], [5.157, 3.637, 22.414], [7.93, 8.672, 19.566], [5.596, 4.955, 17.16], [6.344, 1.163, 18.596], [1.46, 5.154, 17.524], [7.405, 4.99, 26.151], [1.131, 1.404, 22.498], [10.002, 10.246, 25.063], [3.634, 8.493, 24.767], [6.489, 5.245, 22.425], [1.457, 1.891, 18.708], [2.143, 1.989, 15.981], [3.58, 4.366, 19.754], [2.61, 0.595, 17.616], [4.046, 9.406, 13.844], [0.437, 8.699, 15.007], [9.438, 7.544, 15.836], [5.406, 8.597, 20.859], [8.648, 1.264, 16.102], [1.493, 2.605, 12.998], [3.162, 6.898, 13.503], [10.296, 6.818, 22.933], [3.378, 9.865, 12.224], [3.379, 6.002, 11.578], [8.454, 1.285, 19.742], [6.436, 7.242, 19.443], [2.462, 9.378, 14.644], [2.44, 4.469, 14.61], [10.084, 9.93, 18.723], [7.278, 7.209, 22.422], [7.038, 4.26, 17.903], [5.511, 7.119, 16.272], [10.262, 7.3, 18.171], [7.464, 5.49, 19.187], [10.539, 4.246, 15.363], [5.444, 8.414, 13.01], [2.653, 9.996, 19.475], [4.768, 0.531, 14.226], [3.231, 5.535, 18.153], [1.709, 9.338, 17.119], [10.678, 1.012, 20.777], [2.224, 10.234, 22.692], [3.697, 6.269, 16.077], [6.283, 8.705, 22.504], [7.279, 1.22, 14.722], [7.011, 7.646, 17.298], [9.673, 9.999, 15.985], [8.448, 4.844, 16.935], [5.18, 0.93, 20.367], [1.149, 2.943, 14.801], [7.126, 2.496, 17.175], [1.257, 6.768, 15.315], [4.808, 7.102, 18.222], [10.225, 2.155, 19.286]]}, "run_times": ["melt and quench of 2 cells with the learned potential PET-MAD, 64 runs (186 atoms): 4,592 to 6,851 s each on 4 vCPUs (AMD EPYC).", "r²SCAN relaxation, 128 runs (186 atoms): 148 to 1,033 s each on 16 vCPUs (AMD EPYC, Intel Xeon).", "HSE06 single point, 4 runs (186 atoms): 611 to 1,264 s each on 16 vCPUs (AMD EPYC, Intel Xeon)."]}